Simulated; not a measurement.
{"formula": "Ni8N", "space_group": "Fm-3m", "property": "relaxed structure and formation energy", "method": {"name": "r²SCAN", "program": "dft", "known_error": "On magnetic metals in our tests, it missed measured formation enthalpies by 0.08 eV per atom and volumes by 2% on average. Its competing phases and elements may have used one too. Put on one zero, their energies agreed within 0.13 meV per atom in nine of ten, but about one magnetic run in fifty ended in another state."}, "notes": ["A learned potential took the relaxation's first steps, and DFT finished it. No distortion of lower symmetry was looked for, except any that an order of spins or orbitals brings, so the crystal may be unstable against one.", "The hull is built from a list of measured and predicted phases of these elements, in the same method. Most of those were relaxed by a learned potential and then loosely by DFT, which in a few left the potential's cell as it was.", "In our tests the cohesive energies of 22 transition metals missed by 0.4 eV per atom on average, and a compound carries its elements' errors in proportion.", "The states at the Fermi level are averaged over about 0.1 eV.", "A label such as Ni1 counts that element's sites, in the structure's order.", "r²SCAN can give a metal moments that are too large, or that the real one lacks, and can choose the wrong order."], "values": {"formation_energy_eV_per_atom": 0.077, "energy_above_hull_meV_per_atom": 79, "cohesive_energy_eV_per_atom": 4.59, "band_gap_eV": 0.0, "states_at_fermi_level_per_eV_per_atom": 1.18, "unenhanced_sommerfeld_coefficient_mJ_per_K2_per_mol_of_atoms": 2.79, "density_g_per_cm3": 8.8, "volume_Å3_per_atom": 10.14, "magnetic_order": "ferromagnetic", "kind_of_order_is_decided_in_this_method": true, "net_moment_μB_per_formula_unit": 3.48, "dimensions_of_bonding": 3, "is_polar": false, "nearest_neighbours_Å": {"Ni–N": 1.84, "Ni–Ni": 2.45}, "neighbours": {"Ni1": "12 Ni at 2.53 Å [cuboctahedron]", "Ni2": "1 N at 1.84 Å and 12 Ni (4 at 2.45, 4 at 2.53 and 4 at 2.60 Å)", "N": "6 Ni at 1.84 Å [NNi₆ octahedron]"}, "lowest_mixture_of_other_formulas": [{"formula": "Ni", "share_of_atoms": 0.889}, {"formula": "N2", "space_group": "Pa-3", "share_of_atoms": 0.111, "formation_energy_eV_per_atom": -0.016, "structure_is_from": "the Materials Project"}], "energy_above_that_mixture_meV_per_atom": 79}, "structure": {"cell": {"a": 7.147}, "sites": [["Ni", "8c", 0.25, 0.25, 0.25], ["Ni", "24e", 0.2576, 0, 0], ["N", "4a", 0, 0, 0]], "relaxed_in": "r²SCAN", "before_relaxation": {"source": "a guess, made by putting other elements into another crystal's structure, and relaxing or resizing it with learned potentials", "space_group": "I4/mmm", "cell": {"a": 5.114, "c": 6.949}, "sites": [["Ni", "4d", 0, 0.5, 0.25], ["Ni", "4e", 0, 0, 0.2627], ["Ni", "8h", 0.255, 0.255, 0], ["N", "2a", 0, 0, 0]]}}, "notes_on_the_results": {"notes": ["The crystal's relaxation began in space group I4/mmm with 9 atoms in the primitive cell, and ended within 0.03 Å of the higher symmetry of space group Fm-3m.", "The formation energy is relative to ferromagnetic fcc Ni and N₂ molecules.", "No other structure of this formula was found to lie lower."]}, "run_times": {"relaxation_and_ground_state": ["The learned potential PET-OMat, first guess at the structure, which DFT may not use (9 atoms): 10 s on 4 vCPUs (AMD EPYC).", "r²SCAN single point, 7 runs (9 atoms): from 6 s (8×8×8 k-mesh, light settings) to 31 s (8×8×8 k-mesh, spin-polarised, light settings) on 4 vCPUs (AMD EPYC), summing to 1.8 min.", "r²SCAN single point, 6 runs (18 atoms, spin-polarised): from 9 s (256 k-points, light settings) to 38 s (500 k-points) on 16 vCPUs (AMD EPYC), summing to 1.7 min.", "r²SCAN relaxation, 6 runs (spin-polarised): from 9 s (9 atoms, 432 k-points, 6 steps) to 55 s (18 atoms, 240 k-points, 6 steps) on 16 vCPUs (AMD EPYC), summing to 2.1 min.", "r²SCAN relaxation (9 atoms, 432 k-points, 8 steps): 18 s on 4 vCPUs (AMD EPYC).", "r²SCAN single point, 4 runs (9 atoms, 8×8×8 k-mesh, spin-polarised, light settings): 29 to 51 s each on 4 vCPUs (AMD EPYC), summing to 2.7 min.", "r²SCAN single point with band energies (9 atoms, 1,024 k-points, bands at 96 k-points, spin-polarised): 10 s on 16 vCPUs (AMD EPYC).", "Together these used 83 vCPU-minutes."]}}